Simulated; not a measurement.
{"formula": "SrTiRuO6", "space_group": "P2", "property": "relaxed structure and formation energy", "method": {"name": "r²SCAN", "program": "dft", "known_error": "On oxides and halides in our tests, it missed measured formation enthalpies by 0.07 eV per atom and volumes by 1% on average. Its competing phases and elements may have used any of our builds. Put on one zero, their energies agreed within 0.13 meV per atom in nine of ten, but about one magnetic run in fifty ended in another state."}, "notes": ["A learned potential took the relaxation's first steps, and DFT finished it. No distortion of lower symmetry was looked for, except any that an order of spins or orbitals brings, so the crystal may be unstable against one.", "The hull is built from a list of measured and predicted phases of these elements, in the same method. Most of those were relaxed by a learned potential and then loosely by DFT, which in a few left the potential's cell as it was.", "In our tests the cohesive energies of 22 transition metals missed by 0.4 eV per atom on average, and a compound carries its elements' errors in proportion.", "A label such as Sr1 counts that element's sites, in the structure's order.", "The formation energy is relative to fcc Sr (ferromagnetic in r²SCAN, unlike the real metal; the moments lower that metal by about 8 meV per Sr atom), ω-Ti (lower in r²SCAN than its usual form), hcp Ru and O₂ molecules.", "Our list of phases has no other structure of this formula, so none was compared.", "Without a U, r²SCAN can turn an insulating oxide or halide with moments into a metal.", "The calculation leaves out spin–orbit coupling, which is strong on Ru, and can change or remove the moments, and with them the order and any gap.", "r²SCAN can give a metal moments that are too large, or that the real one lacks, and can choose the wrong order."], "caution": "Some of these results are doubtful; see the notes after them.", "structure": {"cell": {"a": 5.117, "b": 8.967, "c": 5.34, "beta": 90.66}, "sites": [["Sr", "1a", 0, 0, 0], ["Sr", "1c", 0.5, 0.4799, 0], ["Ti", "1b", 0, 0.3413, 0.5], ["Ti", "1d", 0.5, 0.8119, 0.5], ["Ru", "1b", 0, 0.6648, 0.5], ["Ru", "1d", 0.5, 0.1499, 0.5], ["O", "2e", 0.1265, 0.4976, 0.3009], ["O", "2e", 0.1769, 0.8094, 0.3031], ["O", "2e", 0.2158, 0.1872, 0.2936], ["O", "2e", 0.2998, 0.2917, 0.704], ["O", "2e", 0.3159, 0.6785, 0.7043], ["O", "2e", 0.3799, 0.994, 0.6981]], "relaxed_in": "r²SCAN", "before_relaxation": {"source": "a calculated one from the Alexandria database", "space_group": "P312", "cell": {"a": 5.196, "c": 5.413}, "sites": [["Sr", "1a", 0, 0, 0], ["Ti", "1d", "1/3", "2/3", 0.5], ["Ru", "1f", "2/3", "1/3", 0.5], ["O", "6l", 0.3817, 0.0046, 0.7007]]}}, "values": {"formation_energy_eV_per_atom": -2.277, "energy_above_hull_meV_per_atom": 72, "cohesive_energy_eV_per_atom": 5.59, "band_gap_eV": 0.0, "states_at_fermi_level_per_eV_per_atom": 0.21, "unenhanced_sommerfeld_coefficient_mJ_per_K2_per_mol_of_atoms": 0.49, "density_g_per_cm3": 4.51, "volume_Å3_per_atom": 13.61, "magnetic_order": "ferromagnetic", "kind_of_order_is_decided_in_this_method": false, "net_moment_μB_per_formula_unit": 2.0, "dimensions_of_bonding": 3, "is_polar": true, "nearest_neighbours_Å": {"Ru–O": 1.84, "Ti–O": 1.88, "Sr–O": 2.52}, "neighbours": {"Sr1 and Sr2": "6 O at 2.52 to 2.55 Å [SrO₆ octahedron, angles 81 to 98°; 2 more O at 3.39 to 3.43 Å]", "Ti1 and Ti2": "6 O at 1.88 to 2.09 Å [TiO₆ octahedron, uneven bonds, angles 74 to 102°]", "Ru1": "6 O (2 at 1.90, 2 at 1.94 and 2 at 1.95 Å) [RuO₆ octahedron, angles 80 to 94°]", "Ru2": "6 O (2 at 1.84, 2 at 1.86 and 2 at 1.97 Å) [RuO₆ octahedron, angles 79 to 102°]", "O1, O2, O3, O4, O5 and O6": "1 Ti at 1.88 to 2.09 Å, 1 Ru at 1.84 to 1.97 Å (Ti–O–Ru 97 to 105°) and 1 Sr at 2.52 to 2.55 Å"}, "shortest_distances_of_other_pairs_Å": {"Ti–Ru": 2.88, "Sr–Ti": 3.88, "Sr–Ru": 3.91}, "lowest_mixture_of_other_formulas": [{"formula": "SrRu2O6", "space_group": "P-31m", "share_of_atoms": 0.5, "formation_energy_eV_per_atom": -1.666, "structure_is_from": "the Materials Project"}, {"formula": "SrTiO3", "space_group": "I4/mcm", "share_of_atoms": 0.278, "formation_energy_eV_per_atom": -3.454, "structure_is_from": "the Materials Project"}, {"formula": "TiO2", "space_group": "I4_1/amd", "share_of_atoms": 0.167, "formation_energy_eV_per_atom": -3.326, "structure_is_from": "the Materials Project"}, {"formula": "O2", "space_group": "C2/m", "share_of_atoms": 0.056, "formation_energy_eV_per_atom": -0.028, "structure_is_from": "the Materials Project"}], "energy_above_that_mixture_meV_per_atom": 72}, "notes_on_the_results": {"notes": ["The states at the Fermi level are averaged over about 0.1 eV. Its bands overlap so little that this average may be what gives it most of them, so they and the Sommerfeld coefficient are only rough.", "The crystal's relaxation began in space group P312 with 9 atoms in the primitive cell, and didn't keep that symmetry.", "Through its 6 O, each Sr shares corners with 6 Ti and 6 Ru. Through its 6 O, each Ti shares edges with 3 Ru, and corners with 6 Sr. Through its 6 O, each Ru shares edges with 3 Ti, and corners with 6 Sr.", "The TiO₂ in the mixture lies 14 meV per atom below its usual form, which is in space group P4_2/mnm (COD 9001681).", "The magnetic order is undecided, since the lowest states are too close to rank with confidence.", "Any gap is under 0.05 eV, as the valence and conduction bands touch or nearly do."]}, "run_times": {"relaxation_and_ground_state": ["The learned potential PET-MAD, first guess at the structure, which DFT may not use (9 atoms): 13 s on 4 vCPUs (Intel Xeon).", "r²SCAN single point, 9 runs (9 atoms): from 8 s (294 k-points, light settings) to 19 s (384 k-points, spin-polarised, light settings) on 4 vCPUs (AMD EPYC), summing to 2.1 min.", "r²SCAN single point, 13 runs (spin-polarised): from 8 s (18 atoms, 147 k-points, light settings) to 2.5 min (36 atoms, 360 k-points) on 16 vCPUs (AMD EPYC), summing to 11 min.", "r²SCAN relaxation, 5 runs (spin-polarised): from 15 s (9 atoms, 7×7×7 k-mesh, 6 steps) to 3.5 min (36 atoms, 100 k-points, 15 steps) on 16 vCPUs (AMD EPYC), summing to 5.6 min.", "r²SCAN single point with band energies, 3 runs (18 atoms, 360 k-points, spin-polarised): from 53 s (bands at 25 k-points) to 96 s (bands at 283 k-points) on 16 vCPUs (AMD EPYC), summing to 3.5 min.", "Together these used 5.5 vCPU-hours."]}}